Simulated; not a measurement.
{"formula": "NaLiSbCl6", "space_group": "P-31c", "property": "a calculation that gave no result", "of": {"calculation": "magnetocrystalline anisotropy", "settings": {"functional": "r2SCAN", "self-consistent": false}}, "method": {"name": "magnetocrystalline anisotropy, for the crystal as relaxed in r²SCAN+rVV10", "program": "dft"}, "notes": ["The remaining notes are on the crystal's structure and ground state.", "r²SCAN+rVV10 can choose the wrong magnetic order, or give one to a crystal that really has none."], "caution": "The crystal's structure or ground state is in some doubt; see the notes after the results.", "structure": {"cell": {"a": 6.449, "c": 12.102}, "sites": [["Na", "2b", 0, 0, 0], ["Li", "2c", "1/3", "2/3", 0.25], ["Sb", "2d", "2/3", "1/3", 0.25], ["Cl", "12i", 0.0015, 0.3566, 0.6312]], "relaxed_in": "r²SCAN+rVV10", "starting_structure": "a calculated one from the Alexandria database"}, "ground_state": {"method": "r²SCAN+rVV10", "program": "dft", "energy_above_hull_meV_per_atom": 48, "magnetic_order": "ferromagnetic", "kind_of_order_is_decided_in_this_method": false}, "notes_on_the_results": {"notes": ["The anisotropy is not settled, since the spins' response to spin–orbit coupling could not be solved in second variation. Self-consistent runs, which don't need that response, weren't made.", "The remaining notes are on the crystal's structure and ground state.", "The magnetic order is undecided, since the lowest states are too close to rank with confidence.", "The gap depends on the order: in r²SCAN+rVV10 and on the same k-points, another state, with opposed spins and no net moment, has a gap that is 0.06 eV wider.", "In r²SCAN+rVV10, a gap as narrow as this crystal's is often half the real one, or less.", "By the formula's charges, its Sb has a partly filled s shell, so in the real crystal those ions may split into two valences, and have no moments. In our tests the lowest forms of BaBiO₃, SrBiO₃ and BiO₂ had two Bi sites and no moments."]}, "run_times": {"this_calculation": ["r²SCAN single point with force-theorem magnetic anisotropy, stopped by an error (18 atoms, 48 k-points, spin-polarised): 67 s on 16 vCPUs (Intel Xeon).", "r²SCAN single point (18 atoms, 48 k-points, spin-polarised): 22 s on 4 vCPUs (Intel Xeon).", "pymatgen, Ewald sums of magnetic dipoles: 1 s on 4 vCPUs (AMD EPYC).", "Together these used 19 vCPU-minutes."]}}